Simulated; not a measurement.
{"formula": "C14H20Br3IN2", "space_group": "C2/c", "property": "band gap", "method": {"name": "HSE06, without phonons or spin–orbit coupling, but for the values that name the coupling", "program": "dft", "known_error": ""}, "notes": ["The change that spin–orbit coupling makes to the gap is from HSE06 made self-consistent with it.", "Coordinates of k are in the reciprocal axes of the conventional cell."], "caution": "The crystal's structure or ground state is in some doubt; see the notes after the results.", "values": {"band_gap_eV": 3.53, "gap_type": "direct", "valence_top_at": "Γ", "conduction_bottom_at": "Γ", "least_direct_gap_eV": 3.53, "band_gap_with_spin_orbit_eV": 3.34, "gap_type_with_spin_orbit": "indirect, but nearly direct", "least_direct_gap_with_spin_orbit_eV": 3.35}, "structure": {"cell": {"a": 13.876, "b": 10.853, "c": 13.398, "beta": 107.89}, "sites": [["C", "8f", 0.0579, 0.1435, 0.4844], ["C", "8f", 0.0482, 0.1854, 0.0633], ["C", "8f", 0.0947, 0.2741, 0.02], ["C", "8f", 0.1927, 0.311, 0.0744], ["C", "8f", 0.1967, 0.1693, 0.2122], ["C", "8f", 0.2563, 0.2406, 0.8293], ["C", "8f", 0.2556, 0.3918, 0.6854], ["H", "8f", 0.077, 0.1419, 0.5697], ["H", "8f", 0.0706, 0.0526, 0.4559], ["H", "8f", 0.0542, 0.3137, 0.9445], ["H", "8f", 0.0675, 0.0672, 0.1874], ["H", "8f", 0.1093, 0.2085, 0.4638], ["H", "8f", 0.1797, 0.2127, 0.7867], ["H", "8f", 0.1825, 0.4308, 0.6833], ["H", "8f", 0.1964, 0.0352, 0.3289], ["H", "8f", 0.2424, 0.3238, 0.6225], ["H", "8f", 0.2287, 0.3809, 0.0404], ["N", "8f", 0.1016, 0.1365, 0.1567], ["I", "4e", 0, 0.4366, 0.25], ["Br", "4e", 0, 0.9067, 0.25], ["Br", "8f", 0.187, 0.4318, 0.3945]], "relaxed_in": "r²SCAN+rVV10", "starting_structure": "a measured one from the Crystallography Open Database"}, "ground_state": {"method": "r²SCAN+rVV10", "program": "dft", "energy_above_hull_meV_per_atom": 111, "band_gap_eV": 2.74, "band_gap_with_spin_orbit_eV": 2.56, "magnetic_order": "none"}, "notes_on_the_results": {"notes": ["The conduction bands are as low at the zone-boundary point k = (1, 0, 0), to within 0.01 eV.", "The remaining notes are on the crystal's structure and ground state.", "The crystal's relaxation moved far from the starting structure.", "Its volume ends 7% smaller than in the measured structure from which it began. The calculation leaves out thermal and zero-point expansion."]}, "run_times": {"this_property": ["HSE06 single point with band energies, 2 runs (80 atoms): 14 s (4 k-points, bands at 1 k-point) and 34 s (9 k-points, bands at 5 k-points) on 32 vCPUs (Intel Xeon).", "HSE06+SOC single point with band energies (80 atoms, 4 k-points, bands at 1 k-point): 68 s on 32 vCPUs (Intel Xeon).", "Together these used 62 vCPU-minutes."]}}